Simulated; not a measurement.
{"formula": "Rb3BAs2", "space_group": "C2/c", "property": "Seebeck coefficient against doping and temperature", "of": {"carriers": "electrons"}, "method": {"name": "Boltzmann equation at a constant relaxation time, on r²SCAN's bands with spin–orbit coupling and without rVV10", "program": "The DFT code and BoltzTraP2 26.3.1", "known_error": "In our only tests with gaps over 1 eV in r²SCAN, on three oxides and TiCoSb, whose gaps reach 2.2 eV, it fell short of all 14 measured coefficients, typically by a third. Our checks add no k-points between the lines that a note describes, so a value can occasionally be off by several times what they show, above all where many bands cross near an edge, as in a supercell."}, "notes": ["Each mass is that of one parabolic band with as many electrons and the same conductivity or Seebeck coefficient.", "The values without an axis are for grains of all orientations side by side. In so low a symmetry the axes are the conductivity's principal ones, which are found anew at each doping and temperature.", "While one sign of carrier conducts, the coefficient depends on how the relaxation time changes with energy, and not on its length. The second set of values has scattering in proportion to the density of states, which in doped crystals missed measurements by more, nearly always falling short, and sometimes had the wrong sign.", "The highest power factor is sought among the dopings of 10¹⁷ to 10²¹ per cm³ that give the coefficient the carriers' own sign, and leave the Fermi level within 0.5 eV of the gap.", "Doping only moves the Fermi level in the static crystal's bands, which is crude at 10²¹ per cm³. Phonon drag and polarons are left out, and whether the crystal can be so doped or so heated isn't calculated.", "The remaining notes are on the crystal's structure and ground state.", "The gap in r²SCAN+rVV10 is typically 20 to 30% too narrow, by our tests."], "values": {"net_doping_per_cm3": [1e+18, 1e+19, 1e+20, 1e+21], "seebeck_coefficient_microvolt_per_K": {"300 K": [-473, -287, -144, -45], "600 K": [-610, -413, -230, -80], "900 K": [-671, -473, -280, -106]}, "seebeck_coefficient_with_scattering_by_density_of_states_microvolt_per_K": {"300 K": [-363, -175, -61, -18], "600 K": [-494, -300, -135, -36], "900 K": [-573, -376, -192, -54]}, "seebeck_coefficient_by_axis_microvolt_per_K": {"best conducting": {"300 K": [-495, -310, -158, -50], "600 K": [-630, -433, -246, -88], "900 K": [-687, -489, -294, -114]}, "second": {"300 K": [-468, -280, -138, -43], "600 K": [-601, -405, -222, -74], "900 K": [-662, -465, -272, -98]}, "third": {"300 K": [-449, -262, -123, -26], "600 K": [-577, -381, -200, -59], "900 K": [-640, -442, -251, -87]}}, "conductivity_over_relaxation_time_1e18_per_ohm_m_s": {"300 K": [0.05, 0.5, 4.6, 37], "600 K": [0.044, 0.44, 4.2, 34], "900 K": [0.039, 0.39, 3.8, 31]}, "conductivity_over_relaxation_time_by_axis_1e18_per_ohm_m_s": {"best conducting": {"300 K": [0.059, 0.6, 6.4, 62], "600 K": [0.062, 0.62, 6.3, 58], "900 K": [0.059, 0.59, 5.9, 53]}, "second": {"300 K": [0.051, 0.5, 4.4, 32], "600 K": [0.042, 0.42, 3.9, 30], "900 K": [0.035, 0.35, 3.4, 26]}, "third": {"300 K": [0.041, 0.39, 3.1, 16], "600 K": [0.028, 0.28, 2.5, 14], "900 K": [0.021, 0.21, 2.0, 13]}}, "undoped_seebeck_coefficient_microvolt_per_K": {"900 K": -826}, "undoped_seebeck_coefficient_with_scattering_by_density_of_states_microvolt_per_K": {"900 K": -993}, "undoped_seebeck_coefficient_by_axis_microvolt_per_K": {"best conducting": {"900 K": -947}, "second": {"900 K": -748}, "third": {"900 K": -653}}, "undoped_conductivity_over_relaxation_time_1e18_per_ohm_m_s": {"900 K": 0.0001}, "undoped_conductivity_over_relaxation_time_by_axis_1e18_per_ohm_m_s": {"best conducting": {"900 K": 0.00015}, "second": {"900 K": 9.5e-05}, "third": {"900 K": 5.9e-05}}, "undoped_carriers_of_each_sign_per_cm3": {"900 K": 2200000000000000.0}, "fermi_level_above_the_conduction_band_bottom_eV": {"300 K": [-0.06, 0.0, 0.09, 0.27], "600 K": [-0.21, -0.09, 0.04, 0.26], "900 K": [-0.39, -0.21, -0.02, 0.24]}, "conductivity_mass_in_electron_masses": {"300 K": [0.56, 0.57, 0.61, 0.77], "600 K": [0.64, 0.64, 0.67, 0.82], "900 K": [0.73, 0.73, 0.75, 0.92]}, "seebeck_mass_in_electron_masses": {"300 K": [0.85, 0.92, 1.2, 1.5], "600 K": [1.2, 1.2, 1.3, 1.4], "900 K": [1.3, 1.3, 1.3, 1.3]}, "highest_power_factor_over_relaxation_time_1e10_W_per_m_K2_s": {"300 K": 10, "600 K": 28, "900 K": 41}, "doping_at_that_power_factor_per_cm3": {"300 K": 2e+20, "600 K": 4e+20, "900 K": 4e+20}, "seebeck_coefficient_at_that_power_factor_microvolt_per_K": {"300 K": -108, "600 K": -140, "900 K": -164}, "gap_of_these_bands_eV": 1.84}, "structure": {"cell": {"a": 9.693, "b": 9.356, "c": 9.621, "beta": 111.25}, "sites": [["Rb", "4e", 0, 0.1502, 0.25], ["Rb", "8f", 0.2058, 0.447, 0.9833], ["B", "4e", 0, 0.7833, 0.25], ["As", "8f", 0.126, 0.2201, 0.6421]], "relaxed_in": "r²SCAN+rVV10", "starting_structure": "a calculated one from the Materials Project"}, "ground_state": {"method": "r²SCAN+rVV10", "program": "dft", "energy_above_hull_meV_per_atom": 0, "magnetic_order": "none"}, "notes_on_the_results": {"notes": ["The bands have a gap of 1.84 eV, against a gap of 1.90 eV without spin–orbit coupling.", "Within 0.3 eV of their bottom, the conduction bands have minima at Γ (one valley) and at a point near k = (0.62, 0.02, −0.4) (2 valleys, 0.06 eV higher). Here k is in the reciprocal axes of the conventional cell. Valleys with a barrier of under 15 meV between them count as one. Where two bands cross, the interpolation can make the crossing look like a valley.", "The sums count the calculated bands' states within 1.2 eV of the band edges, with BoltzTraP2's limit on the Fermi function's argument (fd._FD_XMAX) set to 60. For the second set, our script finds the mean squared velocity at each energy in bins of 0.005 meV, on up to eight randomly shifted k-meshes.", "BoltzTraP2 interpolated the bands from 922 k-points that symmetry leaves distinct, and misses further points near the edges by about 1 meV. The crystal's lattice planes lie up to 9.0 Å apart, so each k-point near a band edge was put on a line of 12 across the zone, at right angles to those planes. As a check, the sums were repeated with lines of half as many, and with a Fourier series that is smoother from one line to the next, each time with other random shifts. That changes the given tables of Seebeck coefficients and conductivities by 3% or less, with a coefficient's size taken as at least 86 μV/K and at most 500.", "The undoped values hang on the gap, and the coefficient above all on the assumption that electrons and holes have the same relaxation time. At 900 K they hold only for a perfect crystal, since a real one's defects can outnumber so few carriers. At 300 and 600 K so few carriers cross the gap that they aren't given."]}, "run_times": {"this_property": ["r²SCAN single point, 2 runs (12 atoms): 12 s (30 k-points) and 21 s (96 k-points) on 4 vCPUs (AMD EPYC).", "r²SCAN single point with band energies (12 atoms, 30 k-points, bands at 72 k-points): 11 s on 16 vCPUs (AMD EPYC).", "r²SCAN single point with band energies, 2 runs (12 atoms, 30 k-points): 12 s (bands at 15 k-points) and 16 s (bands at 20 k-points) on 4 vCPUs (AMD EPYC).", "r²SCAN+SOC single point with band energies, 3 runs (12 atoms, 30 k-points): from 21 s (bands at 33 k-points) to 64 s (bands at 167 k-points) on 16 vCPUs (AMD EPYC), summing to 2.3 min.", "r²SCAN+SOC single point with band energies, 3 runs (12 atoms, 30 k-points): from 80 s to 3.2 min (both of those: bands at 209 k-points) on 16 vCPUs (Intel Xeon), summing to 7.4 min.", "BoltzTraP2, band interpolation and Boltzmann transport, 3 runs (12 atoms, 9 bands): from 11 s (922 irreducible k-points) to 13 s (739 irreducible k-points) on 4 vCPUs (AMD EPYC), summing to 35 s.", "BoltzTraP2, band interpolation and search for valleys (12 atoms, 9 bands, 302 irreducible k-points): 2 s on 4 vCPUs (Intel Xeon).", "Together these used 2.7 vCPU-hours."]}}